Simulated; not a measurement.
{"reaction": "Fe(hfac)2 + H2O → Fe(OH)(hfac) + Hhfac", "what": "Exchange of hfac in bis(hexafluoroacetylacetonato)iron with H2O, in the gas", "ligands": {"hfac": "hexafluoroacetylacetonato", "OH": "hydroxo"}, "about": "Each species is calculated as one uncharged molecule in vacuum, in its lowest form found, whatever its form in a real solid, liquid or vapour. Molecules are chosen to fill series, and some have never been made.", "series": ["Exchange of hfac in M(hfac)2 with H2O, in the gas", "Exchange of X in FeX2 with H2O, in the gas"], "method": {"program": "The DFT code, in Gaussian basis sets, with all electrons and scalar relativity (X2C).", "structures": "Shapes, conformers and spins were searched with the learned potential OrbMol-v2. The lowest few of each spin were then relaxed in PBE0-D3(BJ), which also gave the harmonic vibrations. That used x2c-TZVPPall on C and H, and the energies' basis on other atoms.", "energies": "Single points on those structures, each with a search for lower electronic states, in x2c-TZVPPall (quadruple zeta from K on) with added diffuse functions, and with no counterpoise correction. Open shells are unrestricted, and so is a singlet where that lowers it. Each species has the spin that is lowest in ωB97M-V, which is the main method. ωB97M(2) is a double hybrid. Its second-order term can fail badly for a partly filled d shell, above all in the first row.", "thermal_terms": "An ideal gas at 1 bar, of rigid rotors with PBE0-D3(BJ)'s unscaled harmonic vibrations. The entropy of modes under about 100 cm⁻¹ is damped by Grimme's formula. Only one conformer counts, so entropies and free energies of floppy molecules are rough. All the methods share these terms, and the spin–orbit shift.", "charges_and_bond_orders": "Intrinsic charges and spin populations come from the DFT code's own form of intrinsic atomic orbitals, and bond orders are Wiberg–Mayer indices in similar orbitals.", "spin_orbit_coupling": "Only degenerate radicals' first-order lowering is counted, from their PBE0 orbitals, or for a free atom from the DFT code's built-in PBE atom."}, "check_against_measurements": "This reaction counts as unchecked, as the check had too few cases like it. On 30 measured exchange enthalpies (nearly all the mean, per ligand, of replacing all of a centre's halides, methyls or hydrides with HF or water), ωB97M-V is off by a mean of 5 kJ/mol (11%), and passes the marks that were set beforehand.", "check_of_the_search": "Of 139 random reactions that were searched again, with 2.5 times the effort and other random starts, 0 of 263 species and 2 of 32 saddles came out over 4 kJ/mol lower. The largest fall in a barrier was 41 kJ/mol (13%). The reaction enthalpies moved by a mean of 0.1 kJ/mol (0.04%). That leaves out 1 whose repeat hadn't ended.", "products_less_reactants": {"enthalpy_at_298_K_kJ_per_mol": {"ωB97M-V": 117.1, "PBE0-D3(BJ)": 118.4, "r²SCAN-D4": 124.7, "ωB97M(2)": 119.6}, "agreement": "The 4 values agree on its sign. They span 8 kJ/mol, or 7% of ωB97M-V's.", "its_parts_kJ_per_mol": {"ωB97M-V electronic energy": 117.5, "spin–orbit shift": 0.0, "PBE0-D3(BJ) zero-point energy": 4.3, "heating to 298 K": -4.8}, "PBE0-D3(BJ)_entropy_at_298_K_J_per_mol_K": 65, "ωB97M-V_Gibbs_energy_at_1_bar_kJ_per_mol": {"298 K": 98, "500 K": 83, "700 K": 67}, "D3(BJ)_dispersion's_part_of_PBE0's_value_kJ_per_mol": 7.5}, "barrier": {"path": "One step, in the reactant's spin, in which one molecule of the co-reactant binds to the centre, and passes a hydrogen to the leaving ligand's donor atom. No other mechanism was searched, and one may be faster. Any complex of the two reactants isn't calculated here. Where a Lewis acid meets a base such as NH3 or H2O, the barrier from their complex can be higher by 100 kJ/mol or more.", "no_result": "In 32 tries the learned potential OrbMol-v2 found no saddle point that joins these reactants and products. That doesn't show that there is none."}, "species": [{"species": "Fe(hfac)2", "name": "bis(hexafluoroacetylacetonato)iron", "formula": "C10H2F12FeO4", "spin": "quintet", "⟨S²⟩_in_ωB97M-V": 6.022, "spins_tried": ["singlet", "triplet", "quintet"], "electronic_energies_of_other_low_spins_over_this_one_kJ_per_mol": {"triplet": {"ωB97M-V": 58.3, "PBE0-D3(BJ)": 75.0, "r²SCAN-D4": 47.2, "ωB97M(2)": 32.1}}, "starts_relaxed": {"by the learned potential": 46, "by DFT, until clearly higher": 10}, "in_PBE0-D3(BJ)": {"bonds_to_the_centre": [{"ligand": "hfac", "count": 2, "binds": "by 2 of its 2 possible donor atoms", "distances_Å": {"Fe–O": [1.951, 1.951]}, "sum_of_those_bonds'_orders": 0.64, "ligand's_intrinsic_charge_e": -0.71}], "angles_degrees": {"O–Fe–O": [91, 120]}, "centre's_charge_e": {"intrinsic": 1.43, "Bader": 1.54}, "centre's_intrinsic_spin_population": 3.76, "dipole_moment_D": 0.0, "highest_filled_level_eV": -7.27, "orbital_gap_eV": 4.06, "zero_point_energy_kJ_per_mol": 354.3, "entropy_at_298_K_J_per_mol_K": 727, "strongest_harmonic_infrared_bands_[cm⁻¹,km/mol]": [[1203, 847], [1242, 1006], [1281, 964], [1516, 596], [1667, 506]], "atoms_Å": "Fe 0.000 0.000 0.000; F -4.351 -1.350 -0.789; C -4.039 -1.218 0.499; F -5.096 -0.709 1.131; F -3.804 -2.430 0.998; C -2.790 -0.339 0.648; O -1.779 -0.799 0.060; C -2.872 0.838 1.386; C -1.768 1.668 1.551; C -1.916 2.955 2.375; F -1.622 4.014 1.623; F -3.151 3.115 2.849; F -1.076 2.932 3.409; O -0.610 1.496 1.094; H -3.810 1.112 1.838; F 1.438 -0.050 -4.394; C 2.339 0.401 -3.524; F 3.538 -0.041 -3.903; F 2.350 1.731 -3.586; C 1.971 -0.054 -2.104; O 0.843 0.350 -1.724; C 2.871 -0.837 -1.388; C 2.585 -1.275 -0.099; C 3.615 -2.136 0.645; F 4.706 -2.364 -0.083; F 3.078 -3.313 0.965; F 3.987 -1.529 1.770; O 1.545 -1.046 0.569; H 3.809 -1.110 -1.841"}}, {"species": "H2O", "name": "water", "formula": "H2O", "smiles": "O", "spin": "singlet"}, {"species": "Fe(OH)(hfac)", "name": "(hexafluoroacetylacetonato)(hydroxo)iron", "formula": "C5H2F6FeO3", "spin": "quintet", "⟨S²⟩_in_ωB97M-V": 6.016, "spins_tried": ["singlet", "triplet", "quintet"], "starts_relaxed": {"by the learned potential": 46, "by DFT, until clearly higher": 9}, "in_PBE0-D3(BJ)": {"bonds_to_the_centre": [{"ligand": "OH", "count": 1, "distances_Å": {"Fe–O": 1.786}, "bond_order": 0.69, "relaxed_force_constant_N_per_m": 350, "ligand's_intrinsic_charge_e": -0.63}, {"ligand": "hfac", "count": 1, "binds": "by 2 of its 2 possible donor atoms", "distances_Å": {"Fe–O": [1.953, 1.958]}, "sum_of_those_bonds'_orders": 0.6, "ligand's_intrinsic_charge_e": -0.74}], "angles_degrees": {"O–Fe–O": [90, 131, 139]}, "centre's_charge_e": {"intrinsic": 1.37, "Bader": 1.45}, "centre's_intrinsic_spin_population": 3.75, "dipole_moment_D": 1.24, "highest_filled_level_eV": -7.13, "orbital_gap_eV": 4.11, "zero_point_energy_kJ_per_mol": 210.4, "entropy_at_298_K_J_per_mol_K": 534, "strongest_harmonic_infrared_bands_[cm⁻¹,km/mol]": [[1201, 508], [1228, 179], [1242, 471], [1280, 480], [1512, 301]], "atoms_Å": "Fe 0.000 0.000 0.000; O -1.108 1.190 0.738; H -0.897 1.743 1.488; F 0.988 -3.676 -3.659; C 0.079 -2.824 -3.186; F -0.260 -1.995 -4.172; F -1.001 -3.523 -2.840; C 0.596 -2.025 -1.982; O -0.241 -1.211 -1.520; C 1.889 -2.256 -1.519; C 2.400 -1.558 -0.432; C 3.831 -1.848 0.040; F 3.819 -2.264 1.305; F 4.567 -0.740 -0.026; F 4.429 -2.784 -0.696; O 1.815 -0.675 0.249; H 2.504 -2.989 -2.013"}}, {"species": "Hhfac", "name": "hexafluoroacetylacetone (enol)", "formula": "C5H2F6O2", "smiles": "O=C(/C=C(\\O)C(F)(F)F)C(F)(F)F", "spin": "singlet"}], "run_times": ["search over shapes, conformers and spins, with the learned potential OrbMol-v2, 4 runs (3 to 29 atoms): 13 to 156 s each on 4 vCPUs (AMD EPYC, Intel Xeon).", "PBE0-D3(BJ) relaxations and vibrations, in the DFT code (29 atoms): 23,276 s on 16 vCPUs (AMD EPYC).", "single points in four functionals, with PBE0's charges and bond orders, in the DFT code, 2 runs (29 atoms): 945 to 1,579 s each on 16 vCPUs (AMD EPYC, Intel Xeon).", "PBE0-D3(BJ) relaxations and vibrations, in the DFT code (3 atoms): 7 s on 4 vCPUs (AMD EPYC).", "single points in four functionals, with PBE0's charges and bond orders, in the DFT code (3 atoms): 13 s on 4 vCPUs (AMD EPYC).", "PBE0-D3(BJ) relaxations and vibrations, in the DFT code, 2 runs (15 to 17 atoms): 81 to 7,957 s each on 8 vCPUs (AMD EPYC).", "single points in four functionals, with PBE0's charges and bond orders, in the DFT code, 2 runs (15 to 17 atoms): 58 to 881 s each on 8 vCPUs (AMD EPYC).", "search for the saddle point, with the learned potential OrbMol-v2 (32 atoms): 734 s on 4 vCPUs (Intel Xeon)."]}